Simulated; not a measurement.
{"formula": "Cu2CdSiSe4", "space_group": "Pmn2_1", "property": "surface energy and band edges", "of": {"face": "(1 1 0)", "termination": "CdSe, with CuSe at 0.39 Å beneath it as cut"}, "method": {"name": "r²SCAN on a slab, with HSE06 for the band edges that are marked so", "program": "dft", "known_error": "In our tests on ten faces, ionisation energies were on average 0.4 eV off in HSE06 and 0.8 in r²SCAN, and up to 1.1 and 1.7 too low (MgO), and seven faces' affinities 0.3 and 0.4 eV off on average, and up to 0.9 and 1.2; the surface energy is untested."}, "notes": ["The cut breaks 5.8 Cu–Se (2.42 to 2.44 Å) and 2.9 Cd–Se (2.68 Å) bonds per nm², for the two new faces together.", "The slab is bare and stoichiometric. A learned potential (PET-OMat) chose its cut and starting positions, from which r²SCAN relaxed it, with its middle held. A reconstruction may have been missed.", "The remaining notes are on the crystal's structure and ground state.", "r²SCAN puts Cu's and Ag's filled d levels too high, so such a compound's gap is typically 0.6 to 1.1 eV too narrow, and can close."], "values": {"surface_energy_J_per_m2": 0.26, "ionisation_energy_eV": 4.8, "electron_affinity_eV": 4.01, "ionisation_energy_hse06_eV": 5.38, "electron_affinity_hse06_eV": 3.81, "gap_at_face_eV": 0.8, "tensile_surface_stress_averaged_over_directions_N_per_m": -0.3, "outer_atoms_move_out_from_slab_middle_A": {"Cd": -0.75, "Se": 0.06}}, "structure": {"cell": {"a": 8.016, "b": 6.809, "c": 6.569}, "sites": [["Cu", "4b", 0.2521, 0.1755, 0], ["Cd", "2a", 0, 0.6514, 0.0052], ["Si", "2a", 0, 0.3218, 0.5073], ["Se", "2a", 0, 0.2924, 0.1576], ["Se", "2a", 0, 0.6474, 0.6003], ["Se", "4b", 0.2277, 0.1572, 0.635]], "relaxed_in": "r²SCAN", "starting_structure": "a calculated one from the Materials Project", "slab": {"atoms": 48, "thickness_A": 15.6, "surface_cell": {"a": 6.57, "b": 10.52, "gamma": 90.0}}}, "ground_state": {"method": "r²SCAN", "program": "dft", "energy_above_hull_meV_per_atom": 0, "magnetic_order": "none"}, "run_times": {"this_property": ["The learned potential PET-OMat, first guess at the structure, which DFT may not use (16 atoms): 11 s on 4 vCPUs (AMD EPYC).", "The learned potential PET-OMat, screening and relaxations of candidate slabs, 3 runs (at most 128 atoms): from 63 s (1 face) to 5.0 min (14 faces) on 16 vCPUs, summing to 9.4 min.", "r²SCAN relaxation in a fixed cell, 6 runs (cell with vacuum): from 35 s (32 atoms, 12 k-points, 4 steps) to 3.2 min (96 atoms, 8 k-points, 5 steps) on 16 vCPUs (AMD EPYC), summing to 10 min.", "r²SCAN single point, 7 runs (cell with vacuum): from 28 s (32 atoms, 15 k-points) to 2.7 min (96 atoms, 10 k-points) on 16 vCPUs (AMD EPYC), summing to 7.5 min.", "r²SCAN single point, 5 runs: from 41 s (16 atoms, 100 k-points) to 66 s (16 atoms, 110 k-points) on 4 vCPUs (AMD EPYC), summing to 4.4 min.", "r²SCAN single point with band energies, 3 runs (cell with vacuum): from 79 s (48 atoms, 20 k-points, bands at 16 k-points) to 6.3 min (96 atoms, 10 k-points, bands at 14 k-points) on 16 vCPUs (AMD EPYC), summing to 9.2 min.", "r²SCAN single point with band energies (16 atoms, 54 k-points, bands at 1 k-point): 29 s on 4 vCPUs (AMD EPYC).", "HSE06 single point with band energies (16 atoms, 54 k-points, bands at 1 k-point): 76 s on 16 vCPUs (AMD EPYC).", "HSE06 single point, 2 runs (32 atoms, 6 k-points, cell with vacuum): 8.6 to 34 min each on 16 vCPUs (AMD EPYC).", "HSE06 single point (64 atoms, 3 k-points, cell with vacuum): 3.1 h on 32 vCPUs (AMD EPYC).", "Together these used 122 vCPU-hours.", "These runs were for 3 cuts of its faces together."]}}